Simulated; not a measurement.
{"formula": "SrClF", "space_group": "P4/nmm", "property": "the elastic constants, and the bulk, shear and Young's moduli", "method": {"name": "small strains, starting from the crystal as relaxed in PBE+D3", "program": "our DFT code", "run_in": "PBE+D3", "as_run": ["Our DFT code strained the relaxed crystal, in PBE+D3."], "in_general": "The cell is strained slightly along each independent direction, its atoms are relaxed, and the elastic constants are read from the stresses, in the ground state's own method and magnetic order. The moduli are Hill's means for a dense polycrystal at 0 K. They say how a perfect crystal gives at first, and nothing of when it yields or breaks. Our DFT code, VASP or ABINIT gives the forces and stresses, and our own scripts fit the constants to them. Outside our DFT code they also relax the atoms, and they correct VASP's stress for its cutoff."}, "notes": ["Our DFT code strained the relaxed crystal, in PBE+D3."], "structure": {"origin_choice": 2, "cell": {"a": 4.12, "c": 6.977}, "sites": [["Sr", "2c", 0.25, 0.25, 0.2022], ["Cl", "2c", 0.25, 0.25, 0.6425], ["F", "2a", 0.75, 0.25, 0]], "relaxed_in": "PBE+D3", "starting_structure": "a measured one from the Crystallography Open Database"}, "values": {"bulk_modulus_in_GPa": 52, "shear_modulus_in_GPa": 26, "Young's_modulus_in_GPa": 66}, "notes_on_the_results": {"notes": ["Elastic constants in GPa (atoms relaxed under strains of about 1%, x along a and y in the plane of a and b): C₁₁ = 87.8, C₁₂ = 28.1, C₁₃ = 39.9, C₃₃ = 75.8, C₄₄ = 26.9, C₆₆ = 29.6.", "A polycrystal, by Hill's mean: bulk modulus 51.9 GPa, shear modulus 25.8 GPa, Young's modulus 66.3 GPa, Poisson's ratio 0.29."]}, "run_times": {"this_calculation": ["Our DFT code, PBE+D3 relaxation in a fixed cell for the elastic constants, 4 runs (6 atoms, 150 k-points): from 6 s to 8 s (both of those: 4 steps) on 4 vCPUs (Intel Xeon), summing to 27 s."]}}